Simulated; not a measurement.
{"formula": "CoBO3", "space_group": "R-3c", "property": "point defect", "of": {"defect": "interstitial Co"}, "method": {"name": "r²SCAN supercell at one k-point, searched from several starting structures in PBEsol, relaxed in VASP, given its energies by single points in our DFT code, corrected for its size, and set against HSE06's band edges", "program": "VASP 6.6.1 for the supercells' structures, with our DFT code for their energies, our DFT code for the band edges and the permittivity, and pydefect 0.10.1 for the correction", "known_error": "This sort of defect wasn't checked systematically, but donors' levels deeper than 0.1 eV were 0.4 eV from measured ones on average, and anion vacancies' 0.6 eV; formation energies were 0.5 eV off for Schottky and Frenkel pairs, nearly all in halides, and a like calculation of neutral oxygen vacancies was 0.8 eV off. All those tests but the oxygen vacancies' had VASP's energies for the supercells, and not our DFT code's. The cells weren't relaxed again in our DFT code, which would usually change the energies only slightly. A capture's relaxation and emission peak are more sensitive to that."}, "notes": ["The remaining notes are on the crystal's structure and ground state.", "The gap in r²SCAN is typically 20 to 30% too narrow, by our tests."], "caution": "Some of these results are doubtful; see the notes after them.", "values": {"host_band_gap_eV": 3.27, "stable_charges": [3, 2, 0], "further_charges_may_be_stable": true, "transition_levels": [{"charges": "+3/+2", "above_valence_band_eV": 0.54, "below_conduction_band_eV": 2.72}, {"charges": "+2/0", "above_valence_band_eV": 1.87, "below_conduction_band_eV": 1.4}], "formation_energy_with_fermi_level_at_valence_band_top_eV": {"+3": 1.9, "+2": 2.44, "+1": 4.34, "0": 6.18, "-1": 9.62}, "formation_energy_with_fermi_level_in_mid_gap_eV": 5.71, "growth_for_these_energies": {"chemical_potentials_from_elements_at_0_K_eV": {"Co": -2.14}, "in_equilibrium_with": ["the phases into which the crystal would decompose, in its place", "solid Co₂O₃ (structure by analogy)", "solid Co₃O₄ from the Materials Project"]}, "unpaired_electrons": {"+3": null, "+2": 3, "0": 5}, "capture_of_a_carrier": {"charge_before": 0, "captures": "hole", "zero_phonon_line_eV": 1.84, "relaxation_energy_eV": 0.24, "mean_phonon_energy_meV": 75, "huang_rhys_factor": null, "classical_barrier_to_nonradiative_capture_eV": null, "emission_peak_if_radiative_eV": 1.59, "emission_width_at_300_K_eV": 0.33}}, "structure": {"cell": {"a": 4.448, "c": 13.652}, "sites": [["Co", "6b", 0, 0, 0], ["B", "6a", 0, 0, 0.25], ["O", "18e", 0.3086, 0, 0.25]], "relaxed_in": "r²SCAN", "starting_structure": "a calculated one from the Open Quantum Materials Database"}, "ground_state": {"method": "r²SCAN", "program": "our DFT code", "energy_above_hull_meV_per_atom": 42, "magnetic_order": "none"}, "notes_on_the_results": {"notes": ["Charges from +3 to −1 were calculated, in a supercell of 110 atoms whose images lie 9.5 Å apart. There, at one mean-value k-point, away from Γ, VASP relaxed 27 defect structures with PBEsol, and then, with r²SCAN, the best at each charge that the defect held. A relaxation stops, often at its first step in the second functional, once it is predicted to gain under 4 meV more in the first or 8 meV in the second, and that gain is counted. One that runs out of steps may have up to 50 meV left. The size correction (after Kumagai and Oba) uses a static permittivity of 8.8.", "Aligned by the mean electrostatic potential, HSE06's valence-band top lies 1.38 eV below r²SCAN's, and its conduction-band bottom 0.75 eV above r²SCAN's, whose gap is 1.14 eV with the supercell's settings. Unless it is said below, a deep level stays put while those edges move, so its depth changes by that edge's shift.", "The formation energies and levels are from single points in our DFT code with r²SCAN, at the same k-point, on the structures that VASP relaxed: the perfect cell's and the defect's at charges of +3, +2, +1, 0 and −1. The elements' energies are our DFT code's too, as the chemical potentials are. The structures, the spins, the orbitals that decide which states count and the relaxation that follows a capture are VASP's. So are r²SCAN's own gap and band edges above.", "The level (+2/0) takes more than one electron at once, but there the charge +1 lies 0.03 eV higher, so near that a negative U isn't shown. No negative state was found to be stable in the gap (though the crossing (0/−1) lies only 0.18 eV inside the conduction band).", "At a charge of +3, it has 6 O at 1.86 to 1.89 Å and 1 B at 2.03 Å, and one B atom has moved 0.9 Å away from it. At a charge of +2, with three unpaired electrons and 82% of the atoms' spin on one Co, it has 6 O at 1.84 to 1.90 Å and 1 B at 2.03 Å, and one B atom has moved 0.9 Å away from it. At a charge of 0, with five unpaired electrons and 77% of the atoms' spin on two Co, it has 6 O at 1.86 to 2.16 Å, 1 B at 1.94 Å and 1 Co at 2.25 Å.", "By these energies the crystal can't form from O₂ at 1000 K and 1 bar (−1.10 eV for O), so, of the growths that its competing phases allow, the one that needs the least of that gas is taken, whether or not it is the best. These energies put the crystal 42 meV per atom above its competing phases of other formulas, so it is taken as level with them, which narrows the chemical potentials' range or fixes them. From its element at 0 K, whatever else that would form, it costs 2.14 eV less.", "At a charge of 0 the defect can capture a hole from the valence-band top, which frees 1.84 eV. The atoms then move, and give 0.24 eV to phonons, so the emission peaks at 1.59 eV. By the forces that set off that motion, the phonons' mean energy is 75 meV. That makes the band 0.32 eV wide at half its height in the cold, and 0.33 eV at 300 K. The classical barrier to capture and the Huang–Rhys factor are too sensitive to the small forces that were left on the initial structure to be given. Any error in HSE06's gap passes into these energies. This capture is at the level (+1/0), 1.84 eV above the valence-band top and 1.43 eV below the conduction-band bottom. That isn't among the levels above, since the state at a charge of +1 misses being stable by 0.03 eV where it comes nearest. In that state, with four unpaired electrons and 60% of the atoms' spin on one Co, it has 6 O at 1.81 to 1.91 Å, and one B atom has moved 1.2 Å away from it. Stiff modes rule the phonons' mean energy, and far softer ones may rule the atoms' motion, so a Huang–Rhys factor made from that energy couldn't be trusted. This isn't the light of a transition within Co's own d or f shells, which wasn't calculated. In our tests in GaN, this method's emission peaks were 0.15 to 0.9 eV too low.", "Where Co has a partly filled d or f shell, its levels are less sure, since r²SCAN misplaces such a shell. The spin isn't settled, since with four unpaired electrons the charge of +3 lies only about 0.01 eV higher than with none.", "The size correction reaches 2.5 eV, so the energy at a charge of +3 is less sure. The level (+3/+2) lies inside r²SCAN's own valence band, and would leave the gap if it moved with that edge to HSE06's. No charge more positive than +3 was calculated, though it may reach one, so a level may be missing, and the formation energy too high. Only its likeliest places were calculated, so a lower one may have been missed. Only the nearest neighbours are listed, so longer bonds may be left out. The host's Co may turn high-spin beside a defect, which wasn't sought, so lower states may have been missed. HSE06 may make the gap of a non-magnetic compound of Co far too wide, as it does pyrite's by over 1 eV, so levels may lie nearer one edge or both than is given. The edges' error also passes into the formation energies of charged states, and of those with a shallow or localised carrier."]}, "run_times": {"this_property": ["Our DFT code, r²SCAN single point (10 atoms, 100 k-points): 5 s on 4 vCPUs (Intel Xeon).", "Our DFT code, HSE06 single point with band energies (10 atoms, 200 k-points, bands at 2 k-points): 50 s on 16 vCPUs (Intel Xeon).", "Our DFT code, r²SCAN single point with band energies (10 atoms, 245 k-points, bands at 4 k-points): 5 s on 4 vCPUs (Intel Xeon).", "Our DFT code, r²SCAN DFPT Γ-point phonons, permittivity and Born charges with their ground state (10 atoms, 320 k-points, further k-points of its own for the field's response): 26 s on 16 vCPUs (Intel Xeon).", "pydefect, finite-size charge corrections, 35 runs: 1 to 6 s each on 4 vCPUs, summing to 87 s.", "Our DFT code, r²SCAN single point, 6 runs (1 k-point): from 43 s (111 atoms, charged cell) to 13 min (111 atoms, spin-polarised) on 4 vCPUs (Intel Xeon), summing to 41 min.", "Its runs, timed or not, include those on the perfect crystal, and any on an element, but not those behind its hull of competing phases."]}}